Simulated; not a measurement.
{"formula": "BP", "crystal": "BP", "space_group": "F-43m", "property": "how much a point defect lowers the lattice thermal conductivity", "of": {"defect": "Si on P's site", "site": "4c (0.25, 0.25, 0.25)", "charge": 0, "unpaired_electrons": 1, "masses_amu": {"Si": 28.1, "P": 31.0}, "1e20_per_cm3_as_percent_of_the_atoms": 0.12}, "method": {"programs": "VASP 6.6.1, with our own scripts for the relaxations and force constants", "steps": ["The defect's spin and starting structure were taken from a separate search of ours in VASP, among several structures.", "The aim was to relax it in r²SCAN in supercells of 64 and 216 sites, and in HSE06 and PBEsol in 64, and to take its force constants from moving the nearby atoms by ±0.02 Å, for its scattering of phonons. The runs have a cutoff of 420 eV and one k-point, away from Γ, but for r²SCAN's relaxation in the small supercell, which has 4 symmetric ones."], "sites_in_the_supercells": {"small": 64, "large": 216}}, "no_result": "Relaxed in r²SCAN, in the small supercell with 4 symmetric k-points, its highest filled level lies only 0.06 eV below the lowest empty one of that spin. Its vibrations would then mix those levels, which force constants don't describe.", "structure": {"host": {"cell_in_Å": {"r²SCAN": {"a": 4.532}, "HSE06": {"a": 4.516}, "PBEsol": {"a": 4.521}}, "sites_in_r²SCAN": [["B", "4a", 0.0, 0.0, 0.0], ["P", "4c", 0.25, 0.25, 0.25]], "starting_structure": "a measured one from the Crystallography Open Database"}}, "run_times": ["r²SCAN relaxation in VASP (64 atoms): 170 s on 32 vCPUs (Intel Xeon)."]}